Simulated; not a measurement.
{"formula": "LiAcCl4", "space_group": "I4_1/a", "property": "band gap", "method": {"name": "HSE06, without phonons or spin–orbit coupling, but for the values that name the coupling", "program": "dft"}, "notes": ["HSE06's band edges were sought on its k-mesh, at points where the ground state's bands lie at or near their edges, and where its own levels pointed to a narrower gap. So a place that symmetry doesn't fix is usually taken from those bands, and is only rough.", "The change that spin–orbit coupling makes to the gap is from HSE06 made self-consistent with it.", "Coordinates of k are in the reciprocal axes of the conventional cell."], "structure": {"origin_choice": 2, "cell": {"a": 6.648, "c": 14.054}, "sites": [["Li", "4a", 0, 0.25, 0.125], ["Ac", "4b", 0, 0.25, 0.625], ["Cl", "16f", 0.1611, 0.0185, 0.7932]], "relaxed_in": "r²SCAN+rVV10", "starting_structure": "a guess, made by putting other elements into another crystal's structure, and relaxing or resizing it with learned potentials"}, "values": {"band_gap_eV": 6.89, "gap_type": "indirect", "valence_top_at": "Γ", "conduction_bottom_at": "near k = (0.38, 0.37, 0.25)", "least_direct_gap_eV": 6.96, "least_direct_gap_at": "near k = (0.01, 0.01, 0.7)", "band_gap_with_spin_orbit_eV": 6.83, "least_direct_gap_with_spin_orbit_eV": 6.94}, "ground_state": {"method": "r²SCAN+rVV10", "program": "dft", "energy_above_hull_meV_per_atom": 30, "band_gap_eV": 6.04, "band_gap_with_spin_orbit_eV": 6.0, "magnetic_order": "none"}, "notes_on_the_results": {"on_the_method": {"known_error": "In our tests on 19 halides to which it gave over 6 eV, HSE06 was 2 eV narrower than the measured gap on average."}}, "run_times": {"this_property": ["HSE06 single point with band energies, 2 runs (12 atoms, 16 k-points): 16 s (bands at 2 k-points) and 20 s (bands at 5 k-points) on 16 vCPUs.", "HSE06+SOC single point with band energies (12 atoms, 16 k-points, bands at 2 k-points): 4.6 min on 32 vCPUs (Intel Xeon).", "Together these used 2.6 vCPU-hours."]}}